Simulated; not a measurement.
{"formula": "C16H12Cl2HgN4O2", "space_group": "P-1", "property": "refractive index and optical absorption", "method": {"name": "r²SCAN+rVV10 by independent particles, moved to HSE06's gap, without excitons, local fields, phonons or spin–orbit coupling", "program": "dft", "known_error": "In our tests on three crystals of molecules or rare-gas atoms the refractive index was 6 to 9% too high, partly because their relaxed cells are denser than the measured ones."}, "notes": ["Local fields, which are strong in a molecule or a molecular ion, would lower the index most along its bonds, and can halve the birefringence, though they hardly changed a carbonate's. If p, d or f levels of Hg form a band edge, spin–orbit coupling mixes them, which can brighten a weak or forbidden transition, though not one that parity forbids, and can shrink the spread between polarisations.", "The onsets rest on HSE06's gap, which is too narrow in such crystals, and leave out excitons, which lower a real edge and so take back much of that error, or reverse it. In our two tests, that gap lay 0.3 and 0.4 eV above the measured edge of absorption.", "Coordinates of k are in the reciprocal axes of the conventional cell.", "The remaining notes are on the crystal's structure and ground state.", "In a crystal of molecules, the gap in r²SCAN+rVV10 was typically 35 to 45% narrower than by G₀W₀ in our tests."], "caution": "The crystal's structure or ground state is in some doubt; see the notes after the results.", "values": {"refractive_index_at_long_wavelengths": 1.92, "electronic_permittivity": 3.69, "refractive_index_at_589_nm": 2.01, "refractive_index_at_589_nm_by_polarisation": {"at 33° from a": 1.66, "at 20° from c": 1.94, "at 21° from b": 2.38}, "birefringence_at_long_wavelengths": 0.583, "birefringence_at_589_nm": 0.722, "abbe_number": 12, "onset_of_direct_absorption_at_1_per_μm_eV": 3.48, "onset_above_band_gap_eV": 0.62, "onset_of_direct_absorption_at_10_per_μm_eV": 3.53, "direct_absorption_at_589_nm_per_μm": 0, "efficiency_of_an_ideal_solar_cell_0.5_μm_thick_by_direct_absorption_percent": 1.1}, "structure": {"cell": {"a": 3.819, "b": 7.923, "c": 13.275, "alpha": 94.04, "beta": 92.89, "gamma": 98.09}, "sites": [["Hg", "1a", 0, 0, 0], ["C", "2i", 0.1228, 0.5167, 0.2327], ["C", "2i", 0.0763, 0.6661, 0.1898], ["C", "2i", 0.0576, 0.2036, 0.7537], ["C", "2i", -0.0389, 0.5054, 0.6671], ["C", "2i", 0.2406, 0.9383, 0.7429], ["C", "2i", 0.146, 0.2288, 0.6532], ["C", "2i", 0.0956, 0.3799, 0.6099], ["C", "2i", 0.3497, 0.9557, 0.6401], ["O", "2i", 0.494, 0.8458, 0.5924], ["N", "2i", 0.1052, 0.0541, 0.7958], ["N", "2i", 0.2856, 0.1021, 0.5999], ["H", "2i", -0.0816, 0.6228, 0.6344], ["H", "2i", 0.2291, 0.4173, 0.1889], ["H", "2i", 0.1431, 0.6855, 0.1128], ["H", "2i", 0.2836, 0.8219, 0.7771], ["H", "2i", 0.1687, 0.3968, 0.5331], ["H", "2i", 0.3651, 0.1218, 0.5272], ["Cl", "2i", 0.4575, 0.2335, 0.0389]], "relaxed_in": "r²SCAN+rVV10", "starting_structure": "a measured one from the Crystallography Open Database"}, "ground_state": {"method": "r²SCAN+rVV10", "program": "dft", "energy_above_hull_meV_per_atom": 230, "magnetic_order": "none"}, "notes_on_the_results": {"notes": ["Every transition is moved up by 0.80 eV, which makes the least direct gap 3.48 eV, as in HSE06. The band gap in HSE06 is 2.85 eV, and without phonons nothing is absorbed between the two.", "The transition across r²SCAN+rVV10's least direct gap, at the zone-boundary point k = (0, 0, 0.5), is forbidden or nearly so: its Kane energy 2|p|²/m is under 0.01 eV. The first transition at that point whose mean Kane energy is 1 eV or more lies 0.16 eV higher. But absorption is strong just above that gap, so the transition across the least direct gap doesn't describe the edge.", "Some polarisation reaches 1 per μm at 3.48 eV, and at 3.61 eV all of them do, a spread of 0.14 eV. The first polarisation lies at 14° from b and the last at 45° from a, 88° apart.", "Up to 10 eV, the mean ε₂, smoothed by 0.1 eV, has 5 peaks, of which the lowest in energy and the most prominent are 5.4 at 3.8 eV, 4.6 at 5.9 eV, 2.4 at 7.3 eV and 1.8 at 8.7 eV.", "Sunlight (AM1.5G) offers 2.7 mA/cm² above the band gap of 2.85 eV, of which a film 500 nm thick on a mirror, with no reflection at its front, absorbs 0.5 by direct transitions. With only the radiative loss of a perfect absorber with that gap, a film's efficiency would be 1.1%. With so indirect a gap a real film also absorbs with a phonon's help, as silicon does, and could be far more efficient.", "The remaining notes are on the crystal's structure and ground state.", "The crystal's relaxation moved far from the starting structure.", "Its volume ends 5% smaller and its cell's b ends 8% shorter than in the measured structure from which it began. The calculation leaves out thermal and zero-point expansion."]}, "run_times": {"this_property": ["HSE06 single point with band energies (37 atoms, 24 k-points, bands at 5 k-points): 51 s on 16 vCPUs (Intel Xeon).", "r²SCAN+rVV10 single point with independent-particle optics (37 atoms, 42 k-points, 165 bands, k·p interpolation between the k-points): 84 s on 16 vCPUs (Intel Xeon).", "r²SCAN+rVV10 single point with independent-particle optics (37 atoms, 42 k-points, 1 k-point for the optics, 54 empty bands): 36 s on 16 vCPUs (Intel Xeon).", "Together these used 46 vCPU-minutes."]}}